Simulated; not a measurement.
{"formula": "Ca7Ge2NbN9", "space_group": "P2_1/m", "property": "refractive index and optical absorption", "method": {"name": "r²SCAN by independent particles, moved to HSE06's gap, without excitons, local fields, phonons or spin–orbit coupling", "program": "dft", "known_error": "In our tests on 54 crystals with direct gaps over 1.2 eV, it missed the refractive index measured below the gap by 3% on average, while Abbe numbers were about a quarter too high, and absorption near the edge was often only half the measured."}, "notes": ["The onsets share the error of HSE06's gap. In our tests on 150 semiconductors to which it gave 1 to 4 eV, HSE06 missed the measured gap by 0.3 eV on average, and was up to about 1 eV too narrow in ionic ones.", "The remaining notes are on the crystal's structure and ground state.", "The gap in r²SCAN is typically 20 to 30% too narrow, by our tests."], "values": {"refractive_index_at_long_wavelengths": 2.3, "electronic_permittivity": 5.31, "refractive_index_at_589_nm": 2.41, "refractive_index_at_589_nm_by_polarisation": {"at 27° from c": 2.36, "at 24° from a": 2.43, "along b": 2.45}, "birefringence_at_long_wavelengths": 0.063, "birefringence_at_589_nm": 0.092, "abbe_number": 16, "onset_of_direct_absorption_at_1_per_μm_eV": 3.4, "onset_above_band_gap_eV": 0.02, "onset_of_direct_absorption_at_10_per_μm_eV": 4.02, "direct_absorption_at_589_nm_per_μm": 0, "efficiency_of_an_ideal_solar_cell_0.5_μm_thick_by_direct_absorption_percent": 1.6}, "structure": {"cell": {"a": 6.064, "b": 10.076, "c": 9.06, "beta": 92.86}, "sites": [["Ca", "2e", 0.0869, 0.25, 0.2006], ["Ca", "4f", 0.0687, 0.5767, 0.1701], ["Ca", "4f", 0.2482, 0.0769, 0.5063], ["Ca", "4f", 0.4288, 0.5602, 0.835], ["Ge", "2e", 0.3202, 0.25, 0.945], ["Ge", "2e", 0.5445, 0.25, 0.7211], ["Nb", "2e", 0.7219, 0.25, 0.4355], ["N", "2e", 0.2301, 0.25, 0.7361], ["N", "2e", 0.4444, 0.25, 0.3316], ["N", "2e", 0.6371, 0.25, 0.9274], ["N", "4f", 0.117, 0.6011, 0.6575], ["N", "4f", 0.2275, 0.0926, 0.0246], ["N", "4f", 0.36, 0.6042, 0.3747]], "relaxed_in": "r²SCAN", "starting_structure": "a guess, made by putting other elements into another crystal's structure, and relaxing or resizing it with learned potentials"}, "ground_state": {"method": "r²SCAN", "program": "dft", "energy_above_hull_meV_per_atom": 0, "magnetic_order": "none"}, "notes_on_the_results": {"notes": ["Every transition is moved up by 0.75 eV, which makes the least direct gap 3.39 eV, as in HSE06. That is also its band gap, to within 0.02 eV.", "The transition across r²SCAN's least direct gap, at Γ, is allowed: its Kane energy 2|p|²/m is 1.20 eV, as a mean over polarisations.", "Some polarisation reaches 1 per μm at 3.39 eV, and at 3.96 eV all of them do, a spread of 0.56 eV. The first polarisation lies along b and the last at 46° from a, 90° apart.", "Up to 10 eV, the mean ε₂, smoothed by 0.1 eV, has peaks of 6.1 at 4.9 eV and 6.1 at 7.5 eV."]}, "run_times": {"this_property": ["HSE06 single point with band energies (38 atoms, 20 k-points, bands at 7 k-points): 44 s on 32 vCPUs (AMD EPYC).", "r²SCAN single point with independent-particle optics (38 atoms, 36 k-points, 18-point k-mesh for the optics, 353 bands, k·p interpolation between the k-points): 62 s on 16 vCPUs (AMD EPYC).", "r²SCAN single point with independent-particle optics (38 atoms, 36 k-points, 1 k-point for the optics, 141 empty bands): 29 s on 16 vCPUs (AMD EPYC).", "Together these used 48 vCPU-minutes."]}}